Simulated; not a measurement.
{"formula": "MgMnRh14", "space_group": "P4/mmm", "property": "magnetic ground state among collinear orders", "method": {"name": "r²SCAN", "program": "dft", "known_error": "On metals of V to Ni other than oxides and halides in our tests, it told rightly whether a magnet has a net moment or is an antiferromagnet in 82 of 96, made strong magnets' net moments 14% too large on average, and gave moments to 13 of 22 that have no magnetic order. Its competing phases and elements may have used any of our builds. Put on one zero, their energies agreed within 0.13 meV per atom in nine of ten, but about one magnetic run in fifty ended in another state."}, "notes": ["The moments are spins alone, and a site's is that within a sphere whose radius is about 0.4 of its atom's shortest bond.", "A label such as Rh4 counts that element's sites, in the structure's order.", "Plain r²SCAN's moments in the antiferromagnetic metals that we tested were about right where the measured ones are large, but 1 to 2 μB too high where those are about 2 μB or less. Plain r²SCAN also gives moments, small or large, to many metals that have no magnetic order."], "caution": "Some of these results are doubtful; see the notes after them.", "values": {"magnetic_order": "antiferromagnetic", "kind_of_order_is_decided_in_this_method": true, "net_moment_μB_per_formula_unit": 0.0, "site_moments_μB": {"Mn": [3.74, -3.74], "Rh4": [0.07, -0.07], "Rh5": [0.07, -0.07]}, "list_of_orders": [{"order": "the ground state's order (spins opposed in none of the Mn–Mn pairs at 5.38 Å and all at 7.67 Å)", "energy_meV_per_magnetic_atom": -24}, {"order": "spins opposed in half of the Mn–Mn pairs at 5.38 Å and none at 7.67 Å", "energy_meV_per_magnetic_atom": -6.1}, {"order": "parallel spins", "energy_meV_per_magnetic_atom": 0}, {"order": "spins opposed in all of the Mn–Mn pairs at 5.38 Å and all at 7.67 Å", "energy_meV_per_magnetic_atom": 4.6}]}, "structure": {"cell": {"a": 5.377, "c": 7.66}, "sites": [["Mg", "1a", 0, 0, 0], ["Mn", "1c", 0.5, 0.5, 0], ["Rh", "1b", 0, 0, 0.5], ["Rh", "1d", 0.5, 0.5, 0.5], ["Rh", "2e", 0, 0.5, 0.5], ["Rh", "2f", 0, 0.5, 0], ["Rh", "8r", 0.2515, 0.2515, 0.2542]], "relaxed_in": "r²SCAN", "starting_structure": "a calculated one from the Alexandria database"}, "ground_state": {"method": "r²SCAN", "program": "dft", "energy_above_hull_meV_per_atom": 31}, "notes_on_the_results": {"notes": ["By their coarse meshes of k-points, the list's energies can be several meV off.", "Spins are parallel out to 7.60 Å, and opposed in all of the Mn–Mn pairs at 7.66 Å and in all at 9.36 Å. The spins form alternating (001) layers, 7.7 Å apart.", "This is the lowest state found from six collinear starts. The list's distances and energies, per Mn, are from rougher runs with fewer k-points, on the structure relaxed from parallel spins. With the two compared states relaxed and with the full k-points, this state lies 21 meV per Mn below parallel spins. The list leaves out further states, from +18.0 up."]}}